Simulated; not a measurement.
{"formula": "Mn2Fe2IrPtAl2", "space_group": "P-4m2", "property": "magnetic moments under pressure", "method": {"name": "r²SCAN, from cells of slightly less and more volume with the shape and atoms relaxed, at 0 K", "program": "dft", "known_error": "In our tests of r²SCAN on three strongly magnetic metals, the net moment's fall with pressure was within 12% of the measured one in two of them, but three times too small in YFe₂, and in 29 crystals whose d ln m/d ln V was 1 or more, another meta-GGA found no magnetic order in half, and typically differed by a factor of two in the rest."}, "notes": ["The values leave out spin–orbit coupling.", "The remaining notes are on the crystal's structure and ground state.", "r²SCAN puts the magnetic metals Cr, Fe and Co too low in energy beside many of their compounds, so one that has been made can seem unstable, most of all where that element is among its competing phases.", "r²SCAN can give a metal moments that are too large, or that the real one lacks, and can choose the wrong order."], "caution": "The crystal's structure or ground state is in some doubt; see the notes after the results.", "values": {"log_moment_slope_with_log_volume": 0.86, "hydrostatic_bulk_modulus_GPa": 160}, "structure": {"cell": {"a": 4.062, "c": 6.568}, "sites": [["Mn", "2g", 0, 0.5, 0.2461], ["Fe", "1a", 0, 0, 0], ["Fe", "1c", 0.5, 0.5, 0.5], ["Ir", "1b", 0.5, 0.5, 0], ["Pt", "1d", 0, 0, 0.5], ["Al", "2g", 0, 0.5, 0.7533]], "relaxed_in": "r²SCAN", "starting_structure": "a calculated one from the Open Quantum Materials Database"}, "ground_state": {"method": "r²SCAN", "program": "dft", "energy_above_hull_meV_per_atom": 108, "magnetic_order": "ferrimagnetic"}, "notes_on_the_results": {"notes": ["With 2% less and more volume (steps of 0.02 in ln V), and the shape and atoms relaxed, in the same magnetic order, the pressure changes by +3.34 and −3.05 GPa, which is a bulk modulus of 160 GPa. Each 1% of volume changes a by 0.29% and c by 0.41%.", "The integral of the spin density's size, which is 1.71 μB per atom, changes by −1.75% when squeezed and by +1.69% when stretched, so d ln m/d ln V is 0.86. The net moment changes by +0.014 and −0.009 μB per formula unit.", "The remaining notes are on the crystal's structure and ground state.", "A non-collinear magnetic order, of which none was calculated, is likely to be lower.", "In its magnetic order, a distortion shifts atoms by up to 0.02 Å, which is averaged out in the structure that is given."]}, "run_times": {"this_property": ["r²SCAN relaxation in a fixed cell, 6 runs (8 atoms, 810 k-points, spin-polarised): from 16 s (2 steps) to 68 s (4 steps) on 16 vCPUs, summing to 3.3 min."]}}